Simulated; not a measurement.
{"formula": "Pd2Zn", "space_group": "Pnma", "property": "Raman spectrum", "method": {"name": "harmonic modes at Γ, from force constants by perturbation theory in r²SCAN", "program": "The DFT code, with our own scripts for the modes and their symmetries", "known_error": "In our tests on 8 metals, half of 23 measured Raman lines were met within 2.1%, but three were 13 to 15% off."}, "notes": ["The lines' areas aren't calculated.", "The k-points can move a metal's low modes far: in our tests a denser mesh raised one by half in one metal, and made a large imaginary one real in another."], "caution": "Some of these results are doubtful; see the notes after them.", "structure": {"cell": {"a": 5.349, "b": 4.151, "c": 7.742}, "sites": [["Pd", "4c", 0.0403, 0.25, 0.2233], ["Pd", "4c", 0.1717, 0.25, 0.5692], ["Zn", "4c", 0.1849, 0.25, 0.9006]], "relaxed_in": "r²SCAN", "starting_structure": "a calculated one from the Materials Project"}, "values": {"lines_allowed_by_symmetry": 18, "strongest_line_cm-1": null, "strongest_line_percent_of_area": null, "strongest_line_efficiency_1e-9_per_cm_per_sr": null, "total_efficiency_1e-9_per_cm_per_sr": null, "lines": [{"frequency_cm-1": 69, "symmetry": "Ag", "kinetic_energy_and_motion": "Pd 84%, Zn 16%"}, {"frequency_cm-1": 75, "symmetry": "B2g", "kinetic_energy_and_motion": "Pd 53%, Zn 47%"}, {"frequency_cm-1": 85, "symmetry": "Ag", "kinetic_energy_and_motion": "Pd 53%, Zn 47%"}, {"frequency_cm-1": 102, "symmetry": "B3g", "kinetic_energy_and_motion": "Pd 68%, Zn 32%"}, {"frequency_cm-1": 103, "symmetry": "B1g", "kinetic_energy_and_motion": "Pd 95%"}, {"frequency_cm-1": 108, "symmetry": "Ag", "kinetic_energy_and_motion": "Pd 93%"}, {"frequency_cm-1": 112, "symmetry": "B1g", "kinetic_energy_and_motion": "Pd 55%, Zn 45%"}, {"frequency_cm-1": 124, "symmetry": "B2g", "kinetic_energy_and_motion": "Pd 94%"}, {"frequency_cm-1": 133, "symmetry": "Ag", "kinetic_energy_and_motion": "Pd 67%, Zn 33%"}, {"frequency_cm-1": 135, "symmetry": "B3g", "kinetic_energy_and_motion": "Pd 97%"}, {"frequency_cm-1": 156, "symmetry": "B2g", "kinetic_energy_and_motion": "Pd 98%"}, {"frequency_cm-1": 177, "symmetry": "B2g", "kinetic_energy_and_motion": "Zn 73%, Pd 27%"}, {"frequency_cm-1": 183, "symmetry": "B2g", "kinetic_energy_and_motion": "Zn 53%, Pd 47%"}, {"frequency_cm-1": 189, "symmetry": "Ag", "kinetic_energy_and_motion": "Pd 67%, Zn 33%"}, {"frequency_cm-1": 210, "symmetry": "Ag", "kinetic_energy_and_motion": "Zn 64%, Pd 36%"}, {"frequency_cm-1": 211, "symmetry": "B3g", "kinetic_energy_and_motion": "Zn 65%, Pd 35%"}, {"frequency_cm-1": 226, "symmetry": "B1g", "kinetic_energy_and_motion": "Pd 50%, Zn 50%"}, {"frequency_cm-1": 228, "symmetry": "B2g", "kinetic_energy_and_motion": "Pd 82%, Zn 18%"}], "optical_modes_by_where_symmetry_allows_them": {"Raman": "6Ag + 3B1g + 6B2g + 3B3g", "infrared": "5B1u + 2B2u + 5B3u", "neither Raman nor infrared": "3Au"}}, "ground_state": {"method": "r²SCAN", "program": "dft", "energy_above_hull_meV_per_atom": 0, "magnetic_order": "none"}, "notes_on_the_results": {"notes": ["In r²SCAN the crystal has no gap, so any laser would be in resonance.", "A separate calculation of its harmonic spectrum, by frozen waves, found no imaginary mode at its own wavevectors.", "The remaining notes are on the crystal's structure and ground state.", "Learned potentials relaxed some other structures of this formula and put them higher, and DFT didn't calculate them, so one may still be lower."]}, "run_times": {"this_property": ["r²SCAN DFPT Γ-point phonons with their ground state (12 atoms, 504 k-points): 37 min on 16 vCPUs (Intel Xeon)."]}}